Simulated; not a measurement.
{"formula": "LaGaOS2", "space_group": "Pbcm", "property": "point defect", "of": {"defect": "interstitial H"}, "method": {"name": "r²SCAN supercell at one k-point, searched from several starting structures in PBEsol, corrected for its size, and set against HSE06's band edges", "program": "VASP 6.6.1, with our DFT code for the band edges and the permittivity, and pydefect 0.10.1 for the correction", "known_error": "Hydrogen's levels were 0.07 eV from measured ones on average in eight semiconductors, though in wide gaps it came out deep where a shallow state is also seen; formation energies were 0.5 eV off for Schottky and Frenkel pairs, nearly all in halides, and a like calculation of neutral oxygen vacancies was 0.8 eV off."}, "notes": ["Charges from +1 to −1 were calculated, in a supercell of 80 atoms whose images lie 11.6 Å apart. There, at one mean-value k-point, away from Γ, VASP relaxed eleven defect structures with PBEsol, and then, with r²SCAN, the best at each charge that the defect held. A relaxation stops, often at its first step in the second functional, once it is predicted to gain under 4 meV more in the first or 8 meV in the second, and that gain is counted. One that runs out of steps may have up to 50 meV left. The size correction (after Kumagai and Oba) uses a static permittivity of 16 to 33 by axis.", "H₂ is taken as no richer than at 1000 K and 1 bar, and all else is at 0 K. Steam and hydrogen's other gaseous compounds are counted only as solids at 0 K, so in a crystal that hydrogen reduces easily the true formation energy is higher.", "Only its likeliest places were calculated, so a lower one may have been missed. Only the nearest neighbours are listed, so longer bonds may be left out. HSE06 often makes so wide a gap too narrow, by a few tenths of an eV or, in the widest, by over 2 eV, so levels may lie further from one edge or both than is given, and one just inside the true gap may be missed. The edges' error also passes into the formation energies of charged states, and of those with a shallow or localised carrier.", "The remaining notes are on the crystal's structure and ground state.", "A real form can lie above another if it is made at high pressure or temperature. DFT can also misrank two forms, as r²SCAN puts rutile above anatase, and hcp Co above bcc.", "The gap in r²SCAN is typically 20 to 30% too narrow, by our tests."], "caution": "Some of these results are doubtful; see the notes after them.", "values": {"host_band_gap_eV": 3.04, "stable_charges": [1, -1], "transition_levels": [{"charges": "+1/-1", "above_valence_band_eV": 1.97, "below_conduction_band_eV": 1.07}], "formation_energy_with_fermi_level_at_valence_band_top_eV": {"+1": 0.25, "0": 2.88, "-1": 4.19}, "formation_energy_with_fermi_level_in_mid_gap_eV": 1.76, "growth_for_these_energies": {"favours_the_defect": "most", "chemical_potentials_from_elements_at_0_K_eV": {"H": -0.71}, "in_equilibrium_with": ["H₂ gas at 1000 K and 1 bar"]}}, "structure": {"cell": {"a": 5.791, "b": 11.51, "c": 5.574}, "sites": [["La", "4d", 0.1501, 0.1075, 0.25], ["Ga", "4d", 0.4815, 0.8351, 0.25], ["O", "4c", 0.3758, 0.25, 0], ["S", "4d", 0.0999, 0.8452, 0.25], ["S", "4d", 0.3427, 0.5096, 0.25]], "relaxed_in": "r²SCAN", "starting_structure": "a calculated one from the Materials Project"}, "ground_state": {"method": "r²SCAN", "program": "our DFT code", "energy_above_hull_meV_per_atom": 13, "magnetic_order": "none"}, "notes_on_the_results": {"notes": ["Aligned by the mean electrostatic potential, HSE06's valence-band top lies 0.38 eV below r²SCAN's, and its conduction-band bottom 0.31 eV above r²SCAN's, whose gap is 2.36 eV with the supercell's settings. Unless it is said below, a deep level stays put while those edges move, so its depth changes by that edge's shift.", "The level (+1/−1) takes more than one electron at once (negative U), and there the charge 0 lies 0.66 eV higher.", "At a charge of +1, it has 1 O at 0.98 Å, and one Ga atom has moved 1.0 Å away from it. At a charge of −1, it has 1 Ga at 1.68 Å and 1 La at 2.29 Å.", "Much of the conduction-band bottom lies on La, whose 4f levels r²SCAN misplaces, so the defect's levels are less sure than usual.", "The remaining notes are on the crystal's structure and ground state.", "The crystal lies 13 meV per atom above another structure of this formula, one built by analogy with a form of LaGaOSe₂, in space group Pca2_1."]}, "run_times": {"this_property": ["Our DFT code, r²SCAN single point (20 atoms, 24 k-points): 19 s on 4 vCPUs (Intel Xeon).", "Our DFT code, HSE06 single point with band energies (20 atoms, 24 k-points, bands at 3 k-points): 2.1 min on 16 vCPUs (AMD EPYC).", "Our DFT code, r²SCAN single point with band energies (20 atoms, 64 k-points, bands at 4 k-points): 35 s on 4 vCPUs (Intel Xeon).", "Our DFT code, r²SCAN DFPT Γ-point phonons, permittivity and Born charges with their ground state (20 atoms, 48 k-points, further k-points of its own for the field's response): 75 s on 16 vCPUs (AMD EPYC).", "pydefect, finite-size charge corrections, 12 runs: 2 to 3 s each on 4 vCPUs (AMD EPYC), summing to 26 s.", "Its runs, timed or not, include those on the perfect crystal, and any on an element, but not those behind its hull of competing phases."]}}